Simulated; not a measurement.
{"formula": "SrCuN", "space_group": "Pnma", "property": "band gap under pressure", "method": {"name": "r²SCAN, from cells of slightly less and more volume with the shape and atoms relaxed, at 0 K", "program": "dft", "known_error": "In our tests of r²SCAN on nine mostly stiff crystals without moments, the gap's dE/d ln V was on average 1.0 eV from the measured one and its dE/dP 7 meV per GPa, though a soft crystal's error per GPa can be many times that."}, "caution": "The crystal's structure or ground state is in some doubt; see the notes after the results.", "structure": {"cell": {"a": 9.035, "b": 13.188, "c": 5.362}, "sites": [["Sr", "4c", 0.0199, 0.25, 0.0032], ["Sr", "8d", 0.1613, 0.5863, 0.5169], ["Cu", "4a", 0, 0, 0], ["Cu", "8d", 0.176, 0.1572, 0.5166], ["N", "4c", 0.2557, 0.25, 0.2878], ["N", "8d", 0.0868, 0.0803, 0.7611]], "relaxed_in": "r²SCAN", "starting_structure": "a measured one from the Crystallography Open Database"}, "values": {"gap_slope_with_pressure_meV_per_GPa": -15.1, "gap_slope_with_log_volume_eV": 1.12, "least_direct_gap_slope_with_log_volume_eV": 1.12, "hydrostatic_bulk_modulus_GPa": 73.8}, "ground_state": {"method": "r²SCAN", "program": "dft", "energy_above_hull_meV_per_atom": 0, "band_gap_eV": 0.36, "magnetic_order": "none"}, "notes_on_the_results": {"notes": ["With 1% less and more volume (steps of 0.01 in ln V), and the shape and atoms relaxed, the pressure changes by +0.76 and −0.72 GPa, which is a bulk modulus of 73.8 GPa. Each 1% of volume changes a by 0.36%, b by 0.36% and c by 0.28%.", "The r²SCAN gap changes by −11 meV when squeezed and by +11 meV when stretched, so dE/d ln V is 1.12 eV and dE/dP is −15.1 meV per GPa.", "The gap stays direct, so the least direct gap has nearly the same slope.", "The remaining notes are on the crystal's structure and ground state.", "In r²SCAN, a gap as narrow as this crystal's is often half the real one, or less."]}, "run_times": {"this_property": ["r²SCAN relaxation in a fixed cell, 6 runs (36 atoms, 60 k-points): from 26 s (1 step) to 49 s (5 steps) on 16 vCPUs (AMD EPYC), summing to 3.9 min.", "r²SCAN single point with band energies, 3 runs (36 atoms, 36 k-points, bands at 27 k-points): 25 to 27 s each on 16 vCPUs (AMD EPYC), summing to 79 s.", "Together these used 83 vCPU-minutes."]}}